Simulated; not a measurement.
{"formula": "Zr3CoIr", "space_group": "C2/m", "property": "Bader charges", "method": {"name": "r²SCAN, with Bader's analysis of the density", "program": "our DFT code", "known_error": "In our tests on over 100 crystals, our DFT code's and VASP's mean charges of an element differed by 0.01 e in the median, and by about 0.3 e at most, in perchlorates, where our DFT code's match a calculation with all the electrons."}, "notes": ["Sites are numbered by element in the order of the structure's list, and are given only where an element's atoms differ by 0.05 e or more.", "A Bader charge is not an oxidation state: in a salt it's usually smaller, and in an alloy it also counts how the atoms share the space.", "Our own script averages the atoms' charges, and gives any maximum of the density on a bond between two like atoms of a non-metal or metalloid to those atoms.", "Electrons between the atoms, as in an electride, count as an atom's unless the density has a maximum there.", "The values leave out spin–orbit coupling.", "The remaining notes are on the crystal's structure and ground state.", "r²SCAN puts the magnetic metals Cr, Fe and Co too low in energy beside many of their compounds, so one that has been made can seem unstable, most of all where that element is among its competing phases."], "caution": "The crystal's structure or ground state is in some doubt; see the notes after the results.", "structure": {"cell": {"a": 9.264, "b": 5.715, "c": 7.887, "beta": 115.58}, "sites": [["Zr", "4i", -0.0012, 0, 0.2175], ["Zr", "4i", 0.2971, 0, 0.6414], ["Zr", "4i", 0.3088, 0, 0.1664], ["Co", "4g", 0, 0.3088, 0], ["Ir", "4h", 0, 0.2583, 0.5]], "relaxed_in": "r²SCAN", "starting_structure": "a calculated one from the Alexandria database"}, "values": {"mean_charges_e": {"Zr": 1.28, "Co": -1.66, "Ir": -2.19}, "charges_of_unlike_sites_e": {"Zr1": 0.98, "Zr2": 1.54, "Zr3": 1.33}, "mean_basin_volumes_Å3": {"Zr": 16.0, "Co": 20.4, "Ir": 25.7}}, "ground_state": {"method": "r²SCAN", "program": "our DFT code", "energy_above_hull_meV_per_atom": 147, "magnetic_order": "ferromagnetic", "kind_of_order_is_decided_in_this_method": false}, "notes_on_the_results": {"notes": ["The remaining notes are on the crystal's structure and ground state.", "The magnetic order is undecided, since the lowest states are too close to rank with confidence. DFT often gives a metal weak moments that the real one lacks, so this one's may not be real."]}, "run_times": {"this_property": ["Our DFT code, r²SCAN single point with Bader charges (10 atoms, 486 k-points, spin-polarised): 67 s on 16 vCPUs (Intel Xeon)."]}}